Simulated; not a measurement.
{"formula": "Ba2Al2O5", "space_group": "Imma", "property": "electronic permittivity and Born charges", "method": {"name": "HSE06 perturbation theory, with the ions held, on the structure from r²SCAN", "program": "dft", "known_error": "In our tests of HSE06 on 19 crystals without moments, the electronic permittivity was typically 2% from the measured one, and at worst 35% too low."}, "notes": ["Those differ slightly, which adds to the error of any difference between the runs, and can by itself fail a check.", "The indices and the reflectance, at normal incidence, hold well below the gap and above the vibrations, and the polarisability is by Clausius and Mossotti's relation. A single permittivity is a mean over directions, and the single index and the reflectance follow from the mean electronic permittivity. The principal indices are listed lowest first, and the birefringence is their spread.", "Tensors have x along a and y in the plane of a and b, and a Born tensor is that of the atom at its site's listed position, with a row for each direction of the field. An element's sites are numbered in the structure's order.", "The remaining notes are on the crystal's structure and ground state.", "The gap in r²SCAN is typically 20 to 30% too narrow, by our tests."], "caution": "Some of these results are doubtful; see the notes after them.", "structure": {"cell": {"a": 5.687, "b": 14.811, "c": 5.812}, "sites": [["Ba", "8h", 0, 0.1184, 0.5072], ["Al", "4a", 0, 0, 0], ["Al", "4e", 0, 0.25, 0.0748], ["O", "4c", 0.25, 0.25, 0.25], ["O", "8g", 0.25, 0.0063, 0.25], ["O", "8h", 0, 0.1399, 0.9576]], "relaxed_in": "r²SCAN", "starting_structure": "a guess, made by putting other elements into a known structure and scaling its cell"}, "values": {"electronic_permittivity": 3.56, "refractive_index": 1.89, "principal_refractive_indices": [1.886, 1.889, 1.889], "birefringence": 0.003, "reflectance_below_the_gap": 0.095, "electronic_polarisability_Å3_per_formula_unit": 13.5, "electronic_permittivity_tensor": [[3.57, 0, 0], [0, 3.56, 0], [0, 0, 3.57]], "born_charges_e": [{"site": "Ba", "mean": 2.7, "tensor": [[2.81, 0, 0], [0, 2.41, -0.16], [0, -0.17, 2.88]]}, {"site": "Al1", "mean": 3.2, "tensor": [[3.23, 0, 0], [0, 3.06, 0.02], [0, -0.03, 3.31]]}, {"site": "Al2", "mean": 2.63, "tensor": [[2.54, 0, 0], [0, 3.16, 0], [0, 0, 2.19]]}, {"site": "O1", "mean": -2.16, "tensor": [[-2.44, 0, -0.3], [0, -2.11, 0], [-0.26, 0, -1.94]]}, {"site": "O2", "mean": -2.35, "tensor": [[-2.52, 0, -0.03], [0, -1.95, 0], [-0.04, 0, -2.58]]}, {"site": "O3", "mean": -2.18, "tensor": [[-1.95, 0, 0], [0, -2.51, -0.25], [0, -0.27, -2.07]]}]}, "ground_state": {"method": "r²SCAN", "program": "dft", "energy_above_hull_meV_per_atom": 141, "magnetic_order": "none"}, "notes_on_the_results": {"notes": ["The field's k-mesh was a little too coarse. So HSE06's response is corrected by two thirds of the change that r²SCAN shows from that mesh to a converged one, since HSE06's electronic permittivity changed by about that share in our tests. Uncorrected, the mean electronic permittivity is 3.51.", "The structure's stability wasn't tested in HSE06. In r²SCAN a vibration at Γ is imaginary, at 87i cm⁻¹.", "The remaining notes are on the crystal's structure and ground state.", "The crystal's relaxation began in space group Ima2 with 18 atoms in the primitive cell, and ended within 0.03 Å of the higher symmetry of space group Imma."]}, "run_times": {"this_property": ["HSE06 single point (18 atoms, 9 k-points): 10 s on 16 vCPUs (AMD EPYC).", "HSE06 DFPT permittivity and Born charges with their ground state (18 atoms, 9 k-points): 4.3 min on 16 vCPUs (AMD EPYC).", "r²SCAN DFPT permittivity and Born charges with their ground state (18 atoms, 9 k-points): 50 s on 4 vCPUs (AMD EPYC).", "r²SCAN DFPT permittivity and Born charges with their ground state (18 atoms, 36 k-points, further k-points of its own for the field's response): 14 s on 16 vCPUs (AMD EPYC).", "Together these used 79 vCPU-minutes."]}}